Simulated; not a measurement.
{"formula": "Ba5In4Te4S7", "space_group": "Imm2", "property": "relaxed structure and ground state", "method": {"name": "vdW-DF2", "program": "VASP 6.6.1", "in_general": "The crystal is relaxed with density functional theory in VASP, a plane-wave PAW code, using vdW-DF2, a nonlocal van der Waals functional, with spin. DFT starts from a learned potential's guess (PET-MAD or PET-OMat) where that lies near the starting structure, and from the starting structure too where the guess goes far. A few collinear magnetic orders are tried wherever a moment survives, and the relaxation keeps the starting symmetry unless such an order lowers it. All this is at 0 K, for perfectly ordered crystals, without zero-point energy, spin–orbit coupling or a Hubbard U. VASP gives the energies, forces and stresses, and our own optimiser moves the atoms and the cell, with the stress corrected for the finite cutoff.", "caveats": ["Spin–orbit coupling, which is left out, may narrow this gap. In our tests on 257 tellurides, pooled over methods from PBE and r²SCAN to hybrids and G₀W₀, it took 0.2 eV off the gap in the median, and up to 0.6."]}, "values": {"volume_Å3_per_atom": 35.02, "density_g_per_cm3": 4.46, "formation_energy_eV_per_atom": -1.429, "band_gap_eV": 0.94, "least_direct_gap_eV": 0.94, "magnetic_order": "none"}, "structure": {"cell": {"a": 4.512, "b": 40.631, "c": 7.64}, "sites": [["Ba", "2a", 0, 0, 0], ["Ba", "4d", 0, 0.1131, 0.1443], ["Ba", "4d", 0, 0.1828, 0.6448], ["In", "4d", 0, 0.3018, 0.6221], ["In", "4d", 0, 0.4466, 0.0062], ["Te", "4d", 0, 0.0888, 0.6473], ["Te", "4d", 0, 0.2408, 0.045], ["S", "2b", 0, 0.5, 0.1853], ["S", "4d", 0, 0.3414, 0.8747], ["S", "4d", 0, 0.3477, 0.3942], ["S", "4d", 0, 0.4477, 0.6711]], "relaxed_in": "vdW-DF2", "starting_structure": "a measured one from the Crystallography Open Database", "before_relaxation": {"space_group": "Imm2", "cell": {"a": 4.376, "b": 39.11, "c": 7.345}, "sites": [["Ba", "2a", 0, 0, 0], ["Ba", "4d", 0, 0.1141, 0.1521], ["Ba", "4d", 0, 0.1851, 0.652], ["In", "4d", 0, 0.3017, 0.6329], ["In", "4d", 0, 0.4457, 0.0138], ["Te", "4d", 0, 0.0891, 0.6554], ["Te", "4d", 0, 0.2405, 0.0737], ["S", "2b", 0, 0.5, 0.1836], ["S", "4d", 0, 0.3414, 0.8857], ["S", "4d", 0, 0.3464, 0.3995], ["S", "4d", 0, 0.4477, 0.6741]]}}, "measured": ["Measured at an unlisted temperature: a = 4.376 Å, b = 39.110 Å and c = 7.345 Å (Tan et al., Dalton Transactions, 2015; COD 7034476). The relaxed volume is 11.4% larger. In the measured cell, the relaxed fractional coordinates put every atom within 0.15 Å of its measured place."], "notes_on_the_results": {"notes": ["Relaxed Ba₅In₄Te₄S₇: space group Imm2, 20 atoms in the primitive cell, 35.02 Å³ per atom, 4.46 g/cm³", "Neighbours: Ba1 has 6 S (2 at 3.30 and 4 at 3.36 Å) [BaS₆ trigonal prism]. Ba2 has 6 S (2 at 3.35, 2 at 3.36 and 2 at 3.41 Å) and 2 Te at 3.92 and 3.97 Å. Ba3 has 4 S (2 at 3.20 and 2 at 3.21 Å) and 4 Te (1 at 3.82, 1 at 3.86 and 2 at 3.91 Å). In1 has 2 S at 2.51 and 2.55 Å (93° apart) and 2 Te at 2.90 Å [InS₂Te₂, with angles of 93, 102, 107 and 122°]. In2 has 2 S at 2.56 Å (121° apart) and 2 Te at 2.89 Å [InS₂Te₂ tetrahedron, angles 103 to 121°]. Te1 and Te2 have 2 In at 2.89 to 2.90 Å (102 to 103° apart) and 3 Ba at 3.82 to 3.97 Å. S1 has 2 In at 2.56 Å (115° apart) and 2 Ba at 3.30 Å. S2, S3 and S4 have 1 In at 2.51 to 2.56 Å and 4 Ba at 3.20 to 3.41 Å.", "Formation energy: −1.429 eV per atom, from bcc Ba (space group Im-3m), tetragonal In (space group I4/mmm), trigonal Te (space group P3_121) and orthorhombic S₈ (space group Fddd).", "Magnetism: no moments survive from a start with parallel spins.", "Band gap (vdW-DF2): 0.94 eV, direct, at Γ. The valence bands are as high at the zone-boundary point k = (0, 1, 0), to within 0.01 eV. Spin–orbit coupling, which is left out, may narrow this gap. In our tests on 257 tellurides, pooled over methods from PBE and r²SCAN to hybrids and G₀W₀, it took 0.2 eV off the gap in the median, and up to 0.6. Here k is in the reciprocal axes of the conventional cell."]}, "run_times": {"this_calculation": ["VASP, vdW-DF2 single point (20 atoms, 15 k-points, spin-polarised, light settings): 4.1 min on 32 vCPUs (Intel Xeon).", "The learned potential PET-OMat, finite-difference Hessian to precondition DFT's relaxation, 2 runs (20 atoms): 9 to 14 s each on 4 vCPUs (AMD EPYC).", "VASP, vdW-DF2 relaxation, 2 runs (20 atoms): 8.9 min (15 k-points, 5 steps) and 10 min (48 k-points, 3 steps) on 32 vCPUs (AMD EPYC).", "VASP, vdW-DF2 single point with band energies (20 atoms, 48 k-points, bands at 70 k-points): 8.6 min on 32 vCPUs (AMD EPYC).", "Together these used 17 vCPU-hours."]}}